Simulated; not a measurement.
{"formula": "ZrCu6Zn6", "space_group": "Immm", "property": "relaxed structure and formation energy", "method": {"name": "r²SCAN", "program": "dft", "known_error": "On alloys and other crystals with few anions or none in our tests, it missed measured formation enthalpies by 0.05 eV per atom and volumes by 1.5% on average. Its competing phases and elements may have used any of our builds. Put on one zero, their energies agreed within 0.13 meV per atom in nine of ten, but about one magnetic run in fifty ended in another state."}, "notes": ["A learned potential took the relaxation's first steps, and DFT finished it. No distortion of lower symmetry was looked for, except any that an order of spins or orbitals brings, so the crystal may be unstable against one.", "The hull is built from a list of measured and predicted phases of these elements, in the same method. Most of those were relaxed by a learned potential and then loosely by DFT, which in a few left the potential's cell as it was.", "In our tests the cohesive energies of 22 transition metals missed by 0.4 eV per atom on average, and a compound carries its elements' errors in proportion.", "The states at the Fermi level are averaged over about 0.1 eV.", "A label such as Cu1 counts that element's sites, in the structure's order.", "The formation energy is relative to ω-Zr (lower in r²SCAN than its usual form), fcc Cu and hcp Zn.", "Our list of phases has no other structure of this formula, so none was compared."], "structure": {"cell": {"a": 4.842, "b": 8.423, "c": 8.557}, "sites": [["Zr", "2a", 0, 0, 0], ["Cu", "4h", 0, 0.2786, 0.5], ["Cu", "8k", 0.25, 0.25, 0.25], ["Zn", "4g", 0, 0.3437, 0], ["Zn", "4i", 0, 0, 0.3484], ["Zn", "4j", 0.5, 0, 0.1992]], "relaxed_in": "r²SCAN", "before_relaxation": {"source": "a calculated one from the Alexandria database", "space_group": "Immm", "cell": {"a": 4.932, "b": 8.54, "c": 8.656}, "sites": [["Zr", "2a", 0, 0, 0], ["Cu", "4h", 0, 0.2775, 0.5], ["Cu", "8k", 0.25, 0.25, 0.25], ["Zn", "4g", 0, 0.342, 0], ["Zn", "4i", 0, 0, 0.3469], ["Zn", "4j", 0.5, 0, 0.1958]]}}, "values": {"formation_energy_eV_per_atom": -0.155, "energy_above_hull_meV_per_atom": 12, "cohesive_energy_eV_per_atom": 3.07, "band_gap_eV": 0.0, "states_at_fermi_level_per_eV_per_atom": 0.44, "unenhanced_sommerfeld_coefficient_mJ_per_K2_per_mol_of_atoms": 1.03, "density_g_per_cm3": 8.23, "volume_Å3_per_atom": 13.42, "magnetic_order": "none", "dimensions_of_bonding": 3, "is_polar": false, "nearest_neighbours_Å": {"Cu–Cu": 2.42, "Cu–Zn": 2.47, "Zr–Zn": 2.9}, "neighbours": {"Zr": "8 Zn (2 at 2.90, 4 at 2.96 and 2 at 2.98 Å) and 12 Cu (4 at 3.06 and 8 at 3.24 Å)", "Cu1": "4 Cu at 2.47 Å, 6 Zn (2 at 2.53, 2 at 2.63 and 2 at 2.68 Å) and 2 Zr at 3.06 Å [distorted icosahedron]", "Cu2": "4 Cu (2 at 2.42 and 2 at 2.47 Å), 6 Zn (2 at 2.47, 2 at 2.57 and 2 at 2.58 Å) and 2 Zr at 3.24 Å [icosahedron]", "Zn1": "6 Cu (4 at 2.58 and 2 at 2.63 Å), 7 Zn (1 at 2.63, 2 at 2.89 and 4 at 3.05 Å) and 1 Zr at 2.90 Å", "Zn2": "6 Cu (4 at 2.57 and 2 at 2.68 Å), 7 Zn (1 at 2.59, 2 at 2.74 and 4 at 3.05 Å) and 1 Zr at 2.98 Å", "Zn3": "6 Cu (4 at 2.47 and 2 at 2.53 Å), 4 Zn (2 at 2.74 and 2 at 2.89 Å) and 2 Zr at 2.96 Å [distorted icosahedron]"}, "lowest_mixture_of_other_formulas": [{"formula": "ZrCu4Zn8", "space_group": "I4/mmm", "share_of_atoms": 0.392, "formation_energy_eV_per_atom": -0.193, "structure_is_from": "Alexandria"}, {"formula": "Cu3Zn", "space_group": "Pm-3m", "share_of_atoms": 0.382, "formation_energy_eV_per_atom": -0.076, "structure_is_by_analogy": true}, {"formula": "Zr6Cu7Zn16", "space_group": "Fm-3m", "share_of_atoms": 0.226, "formation_energy_eV_per_atom": -0.281, "structure_is_from": "the Materials Project"}], "energy_above_that_mixture_meV_per_atom": 12}, "notes_on_the_results": {"notes": ["The relaxed crystal is itself among the listed phases, one from Alexandria.", "No lower state came from starting with parallel or opposed spins."]}, "run_times": {"relaxation_and_ground_state": ["The learned potential PET-MAD, first guess at the structure, which DFT may not use (13 atoms): 12 s on 4 vCPUs (AMD EPYC).", "r²SCAN single point, 6 runs (13 atoms): from 10 s (180 k-points, light settings) to 24 s (180 k-points, spin-polarised, light settings) on 4 vCPUs (AMD EPYC), summing to 1.8 min.", "r²SCAN single point, 4 runs: from 10 s (13 atoms, 500 k-points) to 37 s (26 atoms, 128 k-points, spin-polarised, light settings) on 16 vCPUs (AMD EPYC), summing to 94 s.", "r²SCAN relaxation, 2 runs (13 atoms): 15 s (256 k-points, 6 steps) and 17 s (500 k-points, 5 steps) on 16 vCPUs (AMD EPYC).", "r²SCAN single point with band energies (13 atoms, 256 k-points, bands at 228 k-points): 17 s on 16 vCPUs (AMD EPYC).", "Together these used 46 vCPU-minutes."]}}